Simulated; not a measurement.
{"series": "Binding of L, with a charge of −1, to give Ce(IV) with 1 × L, at a net charge of +3", "what_changes": "the ligand L", "about": "These values are gathered from the members' own records, and the series may have further members that aren't given here. A pair of members is compared in the methods that have both. The methods disagree on it if two put it in opposite orders, each by more than any stated margin, and it's otherwise too close to tell if one is within that margin. Signs are counted likewise. A percentage is null where the mean size is within the margin. Agreement between methods doesn't show that they're right.", "quantities": [{"quantity": "log₁₀ K of binding, with 12 outer waters", "methods_and_checks": ["Single points in def2-TZVPD and SMD water, with any CCSD(T) in a local approximation (DLPNO) and near its basis limit, on B3LYP-D4's structures and vibrations of the lowest forms that a learned potential proposed, at 25 °C. Any CCSD(T) has ωB97M-V's outer waters. All methods share their arrangements, which scatter by about 6 kJ/mol a solute, so small differences between members may be chance. Against 553 binding constants that were measured, or follow from measured constants, ωB97M-V's values with 12 outer waters were 2.5 powers of ten off on average (50% of their mean size), with a mean error of +1.8. The other methods' average misses were: PBE0-D3(BJ) 3.3, r²SCAN-D4 2.9, CCSD(T) 2.5 (on 131). Between like-charged cases that differ only in the ion or the ligand, the 2741 changes were off by 67% of their measured mean size, and 92% of the 1754 of a power of ten or more had the right sign. Within one oxidation state, the 2708 changes were off by 67% of their measured mean size, and 92% of the 1736 of a power of ten or more had the right sign. The check of ωB97M-V, whose marks were 2 powers of ten, 50% and 85%, was missed."], "members": [{"member": "acetate, as C₂H₃O₂⁻", "note": "[Ce(H₂O)₉]⁴⁺ + C₂H₃O₂⁻ ⇌ [Ce(C₂H₄O₂)(OH)(H₂O)₇]³⁺ + H₂O.", "ωB97M-V": 4.7, "PBE0-D3(BJ)": 6.7, "r²SCAN-D4": 5.6}, {"member": "acetylacetonate, as C₅H₇O₂⁻", "note": "[Ce(H₂O)₉]⁴⁺ + C₅H₇O₂⁻ ⇌ [Ce(C₅H₇O₂)(H₂O)₆]³⁺ + 3 H₂O.", "ωB97M-V": 13.5, "PBE0-D3(BJ)": 18.6, "r²SCAN-D4": 16.3}, {"member": "bromide, as Br⁻", "note": "[Ce(H₂O)₉]⁴⁺ + Br⁻ ⇌ [CeBr(H₂O)₈]³⁺ + H₂O.", "ωB97M-V": -4.7, "PBE0-D3(BJ)": -2.7, "r²SCAN-D4": -2.3}, {"member": "chloride, as Cl⁻", "note": "[Ce(H₂O)₉]⁴⁺ + Cl⁻ ⇌ [CeCl(H₂O)₇]³⁺ + 2 H₂O.", "ωB97M-V": -1.1, "PBE0-D3(BJ)": 2.7, "r²SCAN-D4": 0.9}, {"member": "fluoride, as F⁻", "note": "[Ce(H₂O)₉]⁴⁺ + F⁻ ⇌ [CeF(H₂O)₇]³⁺ + 2 H₂O.", "ωB97M-V": 6.3, "PBE0-D3(BJ)": 9.2, "r²SCAN-D4": 6.9}, {"member": "glycinate, as C₂H₄NO₂⁻", "note": "[Ce(H₂O)₉]⁴⁺ + C₂H₄NO₂⁻ ⇌ [Ce(C₂H₅NO₂)(OH)(H₂O)₅]³⁺ + 3 H₂O.", "ωB97M-V": 11.7, "PBE0-D3(BJ)": 15.8, "r²SCAN-D4": 12.0}, {"member": "nitrate, as NO₃⁻", "note": "[Ce(H₂O)₉]⁴⁺ + NO₃⁻ ⇌ [Ce(NO₃)(H₂O)₈]³⁺ + H₂O.", "ωB97M-V": -0.6, "PBE0-D3(BJ)": 1.0, "r²SCAN-D4": 1.3}, {"member": "peroxide, as HO₂⁻", "note": "[Ce(H₂O)₉]⁴⁺ + HO₂⁻ ⇌ [Ce(HO₂)(H₂O)₇]³⁺ + 2 H₂O.", "ωB97M-V": 15.0, "PBE0-D3(BJ)": 17.6, "r²SCAN-D4": 15.9}, {"member": "phosphate, as H₂PO₄⁻", "note": "[Ce(H₂O)₉]⁴⁺ + H₂PO₄⁻ ⇌ [Ce(H₂PO₄)(H₂O)₈]³⁺ + H₂O.", "ωB97M-V": 0.9, "PBE0-D3(BJ)": 2.8, "r²SCAN-D4": 1.3}, {"member": "silicate, as H₃SiO₄⁻", "note": "[Ce(H₂O)₉]⁴⁺ + H₃SiO₄⁻ ⇌ [Ce(H₃SiO₄)(H₂O)₇]³⁺ + 2 H₂O.", "ωB97M-V": 7.9, "PBE0-D3(BJ)": 10.5, "r²SCAN-D4": 7.5}], "agreement": {"margin": 0.5, "all methods": {"on_each_member's_sign": {"agree": 8, "disagree": 2}, "on_each_pair's_order": {"agree": 41, "disagree": 1, "too_close_to_tell": 3}}, "PBE0-D3(BJ) against ωB97M-V": {"on_each_member's_sign": {"agree": 8, "disagree": 2}, "on_each_pair's_order": {"agree": 42, "disagree": 1, "too_close_to_tell": 2}, "mean_difference": 2.86, "mean_absolute_difference_as_percent_of_the_mean_size": 43.1, "mean_absolute_difference_in_changes_between_members_as_percent_of_their_mean_size": 16.1}, "r²SCAN-D4 against ωB97M-V": {"on_each_member's_sign": {"agree": 8, "disagree": 2}, "on_each_pair's_order": {"agree": 41, "disagree": 0, "too_close_to_tell": 4}, "mean_difference": 1.18, "mean_absolute_difference_as_percent_of_the_mean_size": 19.0, "mean_absolute_difference_in_changes_between_members_as_percent_of_their_mean_size": 15.2}}}, {"quantity": "log₁₀ K of binding, with no outer waters", "methods_and_checks": ["Single points in def2-TZVPD and SMD water, with any CCSD(T) in a local approximation (DLPNO) and near its basis limit, on B3LYP-D4's structures and vibrations of the lowest forms that a learned potential proposed, at 25 °C. Each species' form was chosen by ωB97M-V, allowing for outer waters, and so needn't be its lowest without them, or in another method. Against 553 binding constants that were measured, or follow from measured constants, ωB97M-V's values with no outer waters were 9.3 powers of ten off on average (185% of their mean size), with a mean error of +9.3. The other methods' average misses were: PBE0-D3(BJ) 10.0, r²SCAN-D4 10.1, LC-ωPBE-D3(BJ) 10.4, CCSD(T) 9.1 (on 188). Between like-charged cases that differ only in the ion or the ligand, the 2741 changes were off by 121% of their measured mean size, and 93% of the 1754 of a power of ten or more had the right sign. Within one oxidation state, the 2708 changes were off by 120% of their measured mean size, and 93% of the 1736 of a power of ten or more had the right sign. The check of ωB97M-V, whose marks were 2 powers of ten, 50% and 85%, was missed."], "members": [{"member": "acetate, as C₂H₃O₂⁻", "note": "[Ce(H₂O)₉]⁴⁺ + C₂H₃O₂⁻ ⇌ [Ce(C₂H₄O₂)(OH)(H₂O)₇]³⁺ + H₂O.", "ωB97M-V": 15.0, "PBE0-D3(BJ)": 15.7, "r²SCAN-D4": 15.4, "LC-ωPBE-D3(BJ)": 16.4}, {"member": "acetylacetonate, as C₅H₇O₂⁻", "note": "[Ce(H₂O)₉]⁴⁺ + C₅H₇O₂⁻ ⇌ [Ce(C₅H₇O₂)(H₂O)₆]³⁺ + 3 H₂O.", "ωB97M-V": 27.1, "PBE0-D3(BJ)": 30.0, "r²SCAN-D4": 28.8, "LC-ωPBE-D3(BJ)": 30.1}, {"member": "bromide, as Br⁻", "note": "[Ce(H₂O)₉]⁴⁺ + Br⁻ ⇌ [CeBr(H₂O)₈]³⁺ + H₂O.", "ωB97M-V": 6.1, "PBE0-D3(BJ)": 8.6, "r²SCAN-D4": 9.1, "LC-ωPBE-D3(BJ)": 7.4}, {"member": "chloride, as Cl⁻", "note": "[Ce(H₂O)₉]⁴⁺ + Cl⁻ ⇌ [CeCl(H₂O)₇]³⁺ + 2 H₂O.", "ωB97M-V": 9.8, "PBE0-D3(BJ)": 12.7, "r²SCAN-D4": 11.7, "LC-ωPBE-D3(BJ)": 12.0}, {"member": "fluoride, as F⁻", "note": "[Ce(H₂O)₉]⁴⁺ + F⁻ ⇌ [CeF(H₂O)₇]³⁺ + 2 H₂O.", "ωB97M-V": 28.3, "PBE0-D3(BJ)": 29.5, "r²SCAN-D4": 29.0, "LC-ωPBE-D3(BJ)": 29.9}, {"member": "glycinate, as C₂H₄NO₂⁻", "note": "[Ce(H₂O)₉]⁴⁺ + C₂H₄NO₂⁻ ⇌ [Ce(C₂H₅NO₂)(OH)(H₂O)₅]³⁺ + 3 H₂O.", "ωB97M-V": 27.1, "PBE0-D3(BJ)": 29.4, "r²SCAN-D4": 28.1, "LC-ωPBE-D3(BJ)": 31.2}, {"member": "nitrate, as NO₃⁻", "note": "[Ce(H₂O)₉]⁴⁺ + NO₃⁻ ⇌ [Ce(NO₃)(H₂O)₈]³⁺ + H₂O.", "ωB97M-V": 2.6, "PBE0-D3(BJ)": 2.9, "r²SCAN-D4": 4.6, "LC-ωPBE-D3(BJ)": 2.0}, {"member": "peroxide, as HO₂⁻", "note": "[Ce(H₂O)₉]⁴⁺ + HO₂⁻ ⇌ [Ce(HO₂)(H₂O)₇]³⁺ + 2 H₂O.", "ωB97M-V": 30.9, "PBE0-D3(BJ)": 33.1, "r²SCAN-D4": 33.3, "LC-ωPBE-D3(BJ)": 33.8}, {"member": "phosphate, as H₂PO₄⁻", "note": "[Ce(H₂O)₉]⁴⁺ + H₂PO₄⁻ ⇌ [Ce(H₂PO₄)(H₂O)₈]³⁺ + H₂O.", "ωB97M-V": 11.5, "PBE0-D3(BJ)": 12.6, "r²SCAN-D4": 12.6, "LC-ωPBE-D3(BJ)": 12.0}, {"member": "silicate, as H₃SiO₄⁻", "note": "[Ce(H₂O)₉]⁴⁺ + H₃SiO₄⁻ ⇌ [Ce(H₃SiO₄)(H₂O)₇]³⁺ + 2 H₂O.", "ωB97M-V": 24.5, "PBE0-D3(BJ)": 26.8, "r²SCAN-D4": 24.7, "LC-ωPBE-D3(BJ)": 27.3}], "agreement": {"margin": 0.5, "all methods": {"on_each_member's_sign": {"agree": 10, "disagree": 0}, "on_each_pair's_order": {"agree": 41, "disagree": 2, "too_close_to_tell": 2}}, "PBE0-D3(BJ) against ωB97M-V": {"on_each_member's_sign": {"agree": 10, "disagree": 0}, "on_each_pair's_order": {"agree": 41, "disagree": 0, "too_close_to_tell": 4}, "mean_difference": 1.84, "mean_absolute_difference_as_percent_of_the_mean_size": 10.1, "mean_absolute_difference_in_changes_between_members_as_percent_of_their_mean_size": 8.9}, "r²SCAN-D4 against ωB97M-V": {"on_each_member's_sign": {"agree": 10, "disagree": 0}, "on_each_pair's_order": {"agree": 43, "disagree": 0, "too_close_to_tell": 2}, "mean_difference": 1.44, "mean_absolute_difference_as_percent_of_the_mean_size": 7.9, "mean_absolute_difference_in_changes_between_members_as_percent_of_their_mean_size": 8.9}, "LC-ωPBE-D3(BJ) against ωB97M-V": {"on_each_member's_sign": {"agree": 10, "disagree": 0}, "on_each_pair's_order": {"agree": 41, "disagree": 1, "too_close_to_tell": 3}, "mean_difference": 1.92, "mean_absolute_difference_as_percent_of_the_mean_size": 11.2, "mean_absolute_difference_in_changes_between_members_as_percent_of_their_mean_size": 13.1}}}, {"quantity": "the product's shortest bond from the centre to that ligand, in Å", "methods_and_checks": ["B3LYP-D4 in C-PCM water, with no outer waters. Each species' form was chosen by ωB97M-V, allowing for outer waters, and so needn't be its lowest without them, or in another method."], "members": [{"member": "acetate, as C₂H₃O₂⁻", "note": "In [Ce(C₂H₄O₂)(OH)(H₂O)₇]³⁺.", "B3LYP-D4": 2.453}, {"member": "acetylacetonate, as C₅H₇O₂⁻", "note": "In [Ce(C₅H₇O₂)(H₂O)₆]³⁺.", "B3LYP-D4": 2.226}, {"member": "bromide, as Br⁻", "note": "In [CeBr(H₂O)₈]³⁺.", "B3LYP-D4": 2.818}, {"member": "chloride, as Cl⁻", "note": "In [CeCl(H₂O)₇]³⁺.", "B3LYP-D4": 2.592}, {"member": "fluoride, as F⁻", "note": "In [CeF(H₂O)₇]³⁺.", "B3LYP-D4": 2.047}, {"member": "glycinate, as C₂H₄NO₂⁻", "note": "In [Ce(C₂H₅NO₂)(OH)(H₂O)₅]³⁺.", "B3LYP-D4": 2.477}, {"member": "nitrate, as NO₃⁻", "note": "In [Ce(NO₃)(H₂O)₈]³⁺.", "B3LYP-D4": 2.364}, {"member": "peroxide, as HO₂⁻", "note": "In [Ce(HO₂)(H₂O)₇]³⁺.", "B3LYP-D4": 2.157}, {"member": "phosphate, as H₂PO₄⁻", "note": "In [Ce(H₂PO₄)(H₂O)₈]³⁺.", "B3LYP-D4": 2.204}, {"member": "silicate, as H₃SiO₄⁻", "note": "In [Ce(H₃SiO₄)(H₂O)₇]³⁺.", "B3LYP-D4": 2.079}]}]}